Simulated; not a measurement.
{"formula": "Y2O2(CO3)", "space_group": "C2/c", "property": "spin–orbit splittings at the band edges", "method": {"name": "r²SCAN with spin–orbit coupling", "program": "dft", "known_error": "In our tests on 11 semiconductors with no atom heavier than tellurium, r²SCAN's split-off energies were typically 5% under the measured ones (in Carrier and Wei, arXiv:cond-mat/0403409), while its gaps are usually too narrow, and its spin splittings have had only one test against measurement (Sakano et al., arXiv:1205.3005)."}, "notes": ["The bands, and so the gap, were made self-consistent with spin–orbit coupling, with no atom moved.", "The crystal has an inversion, which with time reversal keeps every level twofold, so no band's spins are split.", "Coordinates of k are in the reciprocal axes of the conventional cell.", "The remaining notes are on the crystal's structure and ground state.", "The gap in r²SCAN is typically 20 to 30% too narrow, by our tests."], "values": {"r²SCAN_gap_without_the_coupling_eV": 5.03, "r²SCAN_gap_with_the_coupling_eV": 5.03, "valence_top_at": "near k = (0, 0, 0.33)", "conduction_bottom_at": "near k = (0, 0, 0.33)", "valence_spin_splitting_meV": 0, "valence_spin_splitting_coefficient_α_eV_Å": 0, "conduction_spin_splitting_meV": 0, "conduction_spin_splitting_coefficient_α_eV_Å": 0}, "structure": {"cell": {"a": 11.554, "b": 6.675, "c": 15.57, "beta": 104.47}, "sites": [["Y", "8f", 0.0525, 0.0901, 0.4078], ["Y", "8f", 0.113, 0.4192, 0.5969], ["Y", "8f", 0.2147, 0.4215, 0.9087], ["C", "4e", 0, 0.7943, 0.25], ["C", "8f", 0.1882, 0.2279, 0.2498], ["O", "4e", 0, 0.9847, 0.25], ["O", "8f", 0.0241, 0.2988, 0.8245], ["O", "8f", 0.0685, 0.4138, 0.4509], ["O", "8f", 0.104, 0.078, 0.5617], ["O", "8f", 0.1131, 0.2797, 0.178], ["O", "8f", 0.1726, 0.2687, 0.3268], ["O", "8f", 0.218, 0.3674, 0.7544], ["O", "8f", 0.2281, 0.0864, 0.9377]], "relaxed_in": "r²SCAN", "starting_structure": "a guess, made by putting other elements into another crystal's structure, and relaxing or resizing it with learned potentials"}, "ground_state": {"method": "r²SCAN", "program": "dft", "energy_above_hull_meV_per_atom": 0, "magnetic_order": "none"}, "notes_on_the_results": {"notes": ["Without the coupling, neither edge is a threefold level that lies clear of the other bands, so no split-off energy is given."]}, "run_times": {"this_property": ["r²SCAN+SOC single point with band energies (48 atoms, 24 k-points, with a search for the band edges over many further k-points): 45 s on 16 vCPUs (AMD EPYC)."]}}